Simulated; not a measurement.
{"formula": "GdYPt4Sn2", "space_group": "P-6m2", "property": "Mössbauer parameters", "of": {"nucleus": "155Gd"}, "method": {"name": "r²SCAN", "program": "dft", "known_error": "In our tests its isomer shifts missed 17 measured ones by 0.02 mm/s on average, of a range of 0.7."}, "notes": ["The parameters are for atoms at rest. Velocities are for the γ ray of 86.5 keV. The coupling is eQVzz, for the ground level's tabulated quadrupole moment Q of +1270 mb (Stone, IAEA, INDC(NDS)-0833, 2021).", "The isomer shift is against a source in SmPd₃, from the density at the nucleus by a straight line that is fitted to the measured shifts of 17 sites. Thirteen of those sites are in closely related silicides, and none is in an oxide. In our tests on three metals, Vzz was 0.4 to 1.6 times the measured one.", "Spin–orbit coupling is left out, which can move the gradients at and beside Gd, Pt and Sn. In our tests it moved some heavy elements' by next to nothing, and Bi's in Bi₂Se₃ by over half.", "The gradients are those of the magnetic state, whose order, uneven filling of the orbitals or slight distortion can give a site a gradient or an asymmetry that the structure's symmetry forbids.", "The remaining notes are on the crystal's structure and ground state.", "r²SCAN can choose the wrong magnetic order in a metal."], "caution": "The crystal's structure or ground state is in some doubt; see the notes after the results.", "values": {"sites": {"Gd": {"isomer_shift_mm_per_s": 0.37, "quadrupole_coupling_mm_per_s": -3.35, "Vzz_1e21_V_per_m2": -7.61, "asymmetry": 0.0, "Vzz_axis": "along c (towards a neighbouring Pt)"}}}, "structure": {"cell": {"a": 4.536, "c": 9.121}, "sites": [["Gd", "1a", 0, 0, 0], ["Y", "1d", "1/3", "2/3", 0.5], ["Pt", "2g", 0, 0, 0.3393], ["Pt", "2h", "1/3", "2/3", 0.163], ["Sn", "2i", "2/3", "1/3", 0.2516]], "relaxed_in": "r²SCAN", "starting_structure": "a calculated one from the Open Quantum Materials Database"}, "ground_state": {"method": "r²SCAN", "program": "dft", "energy_above_hull_meV_per_atom": 1, "magnetic_order": "antiferromagnetic", "kind_of_order_is_decided_in_this_method": false}, "notes_on_the_results": {"notes": ["No hyperfine field is given, since in our tests at Eu and Gd its contact part was 3 to 8 times the whole measured field.", "The remaining notes are on the crystal's structure and ground state.", "The magnetic order is undecided, since the lowest states are too close to rank with confidence."]}, "run_times": {"this_property": ["r²SCAN single point with electric field gradients, with its SCF unconverged (16 atoms, 588 k-points, spin-polarised): 13 min on 16 vCPUs (Intel Xeon).", "r²SCAN single point with electric field gradients, 3 runs (16 atoms, spin-polarised): from 82 s (588 k-points) to 5.2 min (384 k-points) on 16 vCPUs, summing to 9.2 min.", "Together these used 6.0 vCPU-hours."]}}